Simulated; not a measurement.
{"formula": "Li2SnSe3", "space_group": "Cc", "property": "point defect", "of": {"defect": "F on Se's site", "site": ["Se", "4a", 0.2921, 0.4174, 0.897]}, "method": {"name": "HSE06 supercell at one k-point, with the atoms held where r²SCAN+rVV10 left them after a search in PBEsol, and corrected for its size", "program": "VASP 6.6.1, with our DFT code for the band gap and the permittivities, and pydefect 0.10.1 for the correction", "known_error": "Twenty donors' levels were 0.13 eV from measured ones on average, but the eight deeper than 0.1 eV were 0.3 off and the worst 1.2; it binds localised holes less deeply than our study in r²SCAN, by up to 2 eV in the widest gaps."}, "notes": ["Charges from +1 to −1 were calculated, in a supercell of 48 atoms whose images lie 10.6 Å apart. There, at one mean-value k-point, away from Γ, VASP relaxed 13 defect structures with PBEsol, and then, with r²SCAN+rVV10, the best at each charge that the defect held. A relaxation stops, often at its first step in the second functional, once it is predicted to gain under 4 meV more in the first or 8 meV in the second, and that gain is counted. One that runs out of steps may have up to 50 meV left. The size correction (after Kumagai and Oba) uses a static permittivity of 7.1 to 9.6 by axis. Of three sites it is on the one that is lowest at a charge of +1, by 0.14 and 0.86 eV in PBEsol. Its other charges were started only there, and on another site its levels may differ.", "Only the nearest neighbours are listed, so longer bonds may be left out.", "The remaining notes are on the crystal's structure and ground state.", "The gap in r²SCAN+rVV10 is typically 20 to 30% too narrow, by our tests."], "caution": "Some of these results are doubtful; see the notes after them.", "values": {"host_band_gap_eV": 2.21, "stable_charges": [1, 0, -1], "transition_levels": [{"charges": "+1/0", "above_valence_band_eV": 1.09, "below_conduction_band_eV": 1.12}, {"charges": "0/-1", "above_valence_band_eV": 1.17, "below_conduction_band_eV": 1.04}]}, "structure": {"cell": {"a": 12.522, "b": 7.21, "c": 7.826, "beta": 120.98}, "sites": [["Li", "4a", 0, 0.0658, 0], ["Li", "4a", 0.1739, 0.4123, 0.5264], ["Sn", "4a", 0.3172, 0.0852, -0.0068], ["Se", "4a", 0.1235, 0.0972, 0.3746], ["Se", "4a", 0.2921, 0.4174, 0.897], ["Se", "4a", 0.4575, 0.0797, 0.3828]], "relaxed_in": "r²SCAN+rVV10", "starting_structure": "a measured one from the Crystallography Open Database"}, "ground_state": {"method": "r²SCAN+rVV10", "program": "our DFT code", "energy_above_hull_meV_per_atom": 0, "magnetic_order": "none"}, "notes_on_the_results": {"notes": ["VASP then ran HSE06 on four of the defect's structures and on the perfect cell, with the atoms held. Those are the states that were stable in r²SCAN or might become so, and the hybrid hasn't tested any other charge. The valence-band top is the perfect cell's highest level, moved by r²SCAN's step from its k-point to the true top, and the gap of 2.2 eV is HSE06's by our DFT code. These values leave out spin–orbit coupling, which narrows the ground state's gap by 0.07 eV.", "As the Fermi level rises through the gap, the defect's charge goes from +1 to 0, then −1. (+1/0) lies 1.09 eV above the valence-band top and 1.12 eV below the conduction-band bottom. (0/−1) lies 1.17 eV above the valence-band top and 1.04 eV below the conduction-band bottom.", "Counting from the valence-band top, the study from r²SCAN+rVV10's energies, in the same gap, has (+1/0) unsettled at 0.76 eV; (0/−1) at 1.29 eV. That study's energy at a charge of 0 isn't plain r²SCAN's, whose self-interaction tends to spread a carrier. The trapped hole's energy is taken from its orbital, as calculated in the same structure without that carrier.", "At a charge of +1, it has 2 Li at 1.95 to 2.13 Å and 1 Sn at 2.13 Å, where Se had 1 Sn at 2.48 Å and 3 Li at 2.49 to 2.53 Å (of which 1 Li is now 3.63 Å away), and lies 0.7 Å off the site. At a charge of 0, with one unpaired electron and 76% of the atoms' spin on one Sn and two Se, it has 3 Li at 1.85 to 1.89 Å, where Se had 1 Sn at 2.48 Å and 3 Li at 2.49 to 2.53 Å (of which 1 Sn is now 3.06 Å away), and lies 0.5 Å off the site. At a charge of −1, it has 3 Li at 1.82 Å, where Se had 1 Sn at 2.48 Å and 3 Li at 2.49 to 2.53 Å (of which 1 Sn is now 3.13 Å away), and lies 0.9 Å off the site.", "With self-interaction taken out, the study in r²SCAN traps a hole 1.29 eV from the valence-band top, at a charge of 0. Methods can differ by half an eV or more on such a carrier, even on one structure.", "The charge 0 is stable by only 0.04 eV, which is within this method's error, so it may not be stable at all."]}, "run_times": {"this_property": ["Our DFT code, r²SCAN single point, 2 runs (12 atoms): 12 s (36 k-points) and 18 s (5×5×5 k-mesh) on 4 vCPUs (AMD EPYC 9R45).", "Our DFT code, r²SCAN single point with band energies, 3 runs (12 atoms): from 23 s (36 k-points, bands at 5 k-points) to 43 s (36 k-points, bands at 75 k-points) on 4 vCPUs (Intel Xeon), summing to 99 s.", "Our DFT code, HSE06 single point (12 atoms, 36 k-points): 84 s on 16 vCPUs (Intel Xeon).", "Our DFT code, r²SCAN DFPT Γ-point phonons, permittivity and Born charges with their ground state (12 atoms, 48 k-points, further k-points of its own for the field's response): 95 s on 16 vCPUs (AMD EPYC).", "pydefect, finite-size charge corrections, 18 runs: 1 to 2 s each on 4 vCPUs (AMD EPYC), summing to 22 s.", "Its runs, timed or not, include those on the perfect crystal, and the semilocal search for the defect's structures."]}}